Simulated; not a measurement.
{"formula": "RbKNa2Br4", "space_group": "P2/m", "property": "relaxed structure and formation energy", "method": {"name": "r²SCAN+rVV10", "program": "dft"}, "notes": ["A learned potential took the relaxation's first steps, and DFT finished it. No distortion of lower symmetry was looked for, except any that an order of spins or orbitals brings, so the crystal may be unstable against one.", "The hull is built from a list of measured and predicted phases of these elements, in the same method. Most of those were relaxed by a learned potential and then loosely by DFT, which in a few left the potential's cell as it was.", "A label such as Na1 counts that element's sites, in the structure's order.", "The formation energy is relative to bcc Rb, bcc K, bcc Na and solid Br₂.", "Our list of phases has no other structure of this formula, so none was compared.", "The gap of a halide in r²SCAN+rVV10 is typically 25 to 35% too narrow, by our tests."], "structure": {"cell": {"a": 7.656, "b": 4.412, "c": 7.822, "beta": 108.99}, "sites": [["Rb", "1a", 0, 0, 0], ["K", "1e", 0.5, 0.5, 0], ["Na", "1f", 0, 0.5, 0.5], ["Na", "1g", 0.5, 0, 0.5], ["Br", "2m", 0.2457, 0, 0.7198], ["Br", "2n", 0.2674, 0.5, 0.2851]], "relaxed_in": "r²SCAN+rVV10", "before_relaxation": {"source": "a calculated one from the Alexandria database", "space_group": "P2/m", "cell": {"a": 7.843, "b": 4.524, "c": 7.977, "beta": 109.16}, "sites": [["Rb", "1a", 0, 0, 0], ["K", "1e", 0.5, 0.5, 0], ["Na", "1f", 0, 0.5, 0.5], ["Na", "1g", 0.5, 0, 0.5], ["Br", "2m", 0.2454, 0, 0.7211], ["Br", "2n", 0.2667, 0.5, 0.2834]]}}, "values": {"formation_energy_eV_per_atom": -1.867, "energy_above_hull_meV_per_atom": 24, "cohesive_energy_eV_per_atom": 3.11, "band_gap_eV": 4.83, "gap_is_direct": true, "least_direct_gap_eV": 4.83, "density_g_per_cm3": 3.26, "volume_Å3_per_atom": 31.23, "magnetic_order": "none", "dimensions_of_bonding": 3, "is_polar": false, "nearest_neighbours_Å": {"Na–Br": 2.99, "K–Br": 3.27, "Rb–Br": 3.32}, "neighbours": {"Rb": "6 Br (2 at 3.32 and 4 at 3.33 Å) [RbBr₆ octahedron, angles 83 to 97°]", "K": "6 Br (4 at 3.27 and 2 at 3.28 Å) [KBr₆ octahedron, angles 83 to 97°]", "Na1": "6 Br at 3.04 Å [NaBr₆ octahedron, angles 85 to 95°]", "Na2": "6 Br at 2.99 Å [NaBr₆ octahedron, angles 85 to 95°]", "Br1": "3 Na (1 at 2.99 and 2 at 3.04 Å), 2 K at 3.27 Å and 1 Rb at 3.32 Å", "Br2": "3 Na (2 at 2.99 and 1 at 3.04 Å), 1 K at 3.28 Å and 2 Rb at 3.33 Å"}, "lowest_mixture_of_other_formulas": [{"formula": "NaBr", "space_group": "Fm-3m", "share_of_atoms": 0.5, "formation_energy_eV_per_atom": -1.8, "structure_is_from": "the Materials Project"}, {"formula": "KBr", "space_group": "Fm-3m", "share_of_atoms": 0.25, "formation_energy_eV_per_atom": -1.979, "structure_is_from": "the Materials Project"}, {"formula": "RbBr", "space_group": "Pm-3m", "share_of_atoms": 0.25, "formation_energy_eV_per_atom": -1.985, "structure_is_from": "the Materials Project"}], "energy_above_that_mixture_meV_per_atom": 24}, "notes_on_the_results": {"notes": ["Through its 6 Br, each Na shares edges with 6 Na. That count leaves out Rb and K.", "The RbBr in the mixture lies 3 meV per atom below its usual form, which is in space group Fm-3m (COD 9009737).", "No moments survive from a start with parallel spins.", "The band gap is direct, at Γ."], "on_the_method": {"known_error": "On compounds with a large volume per atom in our tests, it missed measured formation enthalpies by 0.06 eV per atom and volumes by 1.7% on average. Its competing phases and elements may have used any of our builds. Put on one zero, their energies agreed within 0.13 meV per atom in nine of ten, but about one magnetic run in fifty ended in another state."}}, "run_times": {"relaxation_and_ground_state": ["The learned potential PET-MAD, first guess at the structure, which DFT may not use (8 atoms): 12 s on 4 vCPUs (AMD EPYC).", "r²SCAN+rVV10 single point, 2 runs (8 atoms): 7 s (36 k-points, spin-polarised) and 11 s (144 k-points) on 4 vCPUs (Intel Xeon).", "r²SCAN+rVV10 relaxation (8 atoms, 36 k-points, 5 steps): 10 s on 4 vCPUs (Intel Xeon).", "r²SCAN+rVV10 single point with band energies (8 atoms, 36 k-points, bands at 108 k-points): 3 s on 16 vCPUs (AMD EPYC).", "r²SCAN+rVV10 single point with band energies (8 atoms, 36 k-points, bands at 5 k-points): 4 s on 4 vCPUs (Intel Xeon).", "Together these used 3.7 vCPU-minutes."]}}